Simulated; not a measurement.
{"formula": "Ba3RhN3", "space_group": "P6_3/m", "property": "band gap", "method": {"name": "HSE06, without phonons or spin–orbit coupling", "program": "dft", "known_error": "In our tests HSE06 left no gap in two magnets that are measured to have one of about 1 eV or more."}, "notes": ["The calculation keeps the crystal's symmetry, so it could miss a gap that needs orbitals or charges to order, or atoms to pair.", "Spin–orbit coupling, which is left out, can open a gap in a partly filled 4d or 5d shell.", "An atomic sphere holds only a third to three quarters of a 4d or 5d ion's spin.", "The remaining notes are on the crystal's structure and ground state.", "r²SCAN can give a metal moments that are too large, or that the real one lacks, and can choose the wrong order."], "caution": "Some of these results are doubtful; see the notes after them.", "structure": {"cell": {"a": 8.077, "c": 5.601}, "sites": [["Ba", "6h", 0.3648, 0.0977, 0.25], ["Rh", "2c", "1/3", "2/3", 0.25], ["N", "6h", 0.1141, 0.6897, 0.25]], "relaxed_in": "r²SCAN", "starting_structure": "a calculated one from the Open Quantum Materials Database"}, "values": {"band_gap_eV": 0.0, "sizes_of_the_largest_moments_within_atomic_spheres_μB": {"Rh": 0.16, "N": 0.11}}, "ground_state": {"method": "r²SCAN", "program": "dft", "energy_above_hull_meV_per_atom": 82, "band_gap_eV": 0.0, "magnetic_order": "ferrimagnetic", "kind_of_order_is_decided_in_this_method": false}, "notes_on_the_results": {"notes": ["Neither spin has a gap at the Fermi level in HSE06.", "HSE06's run for the gap ends with other moments than the ground state's: the net moment per formula unit goes from 0.53 to 1.00 μB.", "The remaining notes are on the crystal's structure and ground state.", "The magnetic order is undecided, since the lowest states are too close to rank with confidence."]}, "run_times": {"this_property": ["HSE06 single point with band energies (14 atoms, 80 k-points, bands at 8 k-points, spin-polarised): 9.9 min on 16 vCPUs (AMD EPYC).", "PBEsol+U single point (14 atoms, 12 k-points, spin-polarised): 10 s on 4 vCPUs (AMD EPYC).", "HSE06 single point (14 atoms, 80 k-points, spin-polarised): 4.5 min on 16 vCPUs (AMD EPYC).", "Together these used 3.9 vCPU-hours."]}}